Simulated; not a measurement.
{"formula": "BaLa3In2", "space_group": "Pm", "property": "electric field gradients and quadrupole couplings", "method": {"name": "r²SCAN", "program": "dft", "known_error": "In our tests on 74 crystals, none a known magnet or with a U, 83 quadrupole couplings lay typically 10% from the measured ones, but small ones can be far off, and in four salts with nearly degenerate d orbitals Fe's Mössbauer splittings were mostly 1.6 to 3 times too large."}, "notes": ["The gradients are for atoms at rest. Vzz is the tensor's principal value of largest size. A coupling is the size of eQVzz/h, for the isotope's tabulated quadrupole moment Q (Stone, IAEA, INDC(NDS)-0833, 2021). A site's number counts its element's sites in the structure's order.", "Spin–orbit coupling is left out, which can move the gradients at and beside In. In our tests it moved some heavy elements' by next to nothing, and Bi's in Bi₂Se₃ by over half.", "The gradients are those of the magnetic state, whose order, uneven filling of the orbitals or slight distortion can give a site a gradient or an asymmetry that the structure's symmetry forbids. Where it makes a site's atoms differ, the largest is given. An NQR line leaves out the hyperfine field of that order, which would split it.", "The remaining notes are on the crystal's structure and ground state.", "The crystal's relaxation began in space group Pmc2_1 with 12 atoms in the primitive cell, and didn't keep that symmetry."], "caution": "Some of these results are doubtful; see the notes after them.", "values": {"sites": {"Ba1": {"Vzz_1e21_V_per_m2": 8.85, "asymmetry": 0.25, "isotope": "137Ba", "quadrupole_coupling_size_MHz": 50.5, "highest_NQR_line_MHz": 25.5}, "Ba2": {"Vzz_1e21_V_per_m2": 9.05, "asymmetry": 0.23, "isotope": "137Ba", "quadrupole_coupling_size_MHz": 51.6, "highest_NQR_line_MHz": 26.1}, "La1": {"Vzz_1e21_V_per_m2": -6.09, "asymmetry": 0.87, "isotope": "139La", "quadrupole_coupling_size_MHz": 30.3, "highest_NQR_line_MHz": 5.97}, "La2": {"Vzz_1e21_V_per_m2": 7.08, "asymmetry": 0.17, "isotope": "139La", "quadrupole_coupling_size_MHz": 35.3, "highest_NQR_line_MHz": 7.54}, "La3": {"Vzz_1e21_V_per_m2": -6.31, "asymmetry": 0.4, "isotope": "139La", "quadrupole_coupling_size_MHz": 31.4, "highest_NQR_line_MHz": 6.62}, "La4": {"Vzz_1e21_V_per_m2": 5.09, "asymmetry": 0.36, "isotope": "139La", "quadrupole_coupling_size_MHz": 25.4, "highest_NQR_line_MHz": 5.36}, "La5": {"Vzz_1e21_V_per_m2": 5.09, "asymmetry": 0.72, "isotope": "139La", "quadrupole_coupling_size_MHz": 25.4, "highest_NQR_line_MHz": 5.14}, "La6": {"Vzz_1e21_V_per_m2": 5.15, "asymmetry": 0.4, "isotope": "139La", "quadrupole_coupling_size_MHz": 25.6, "highest_NQR_line_MHz": 5.41}, "In1": {"Vzz_1e21_V_per_m2": -1.71, "asymmetry": 0.8, "Vzz_axis": "at 14° to its shortest bond (to La)", "isotope": "115In", "quadrupole_coupling_size_MHz": 32.0, "highest_NQR_line_MHz": 5.05}, "In2": {"Vzz_1e21_V_per_m2": 3.56, "asymmetry": 0.44, "Vzz_axis": "towards a neighbouring La", "isotope": "115In", "quadrupole_coupling_size_MHz": 66.5, "highest_NQR_line_MHz": 10.9}, "In3": {"Vzz_1e21_V_per_m2": 2.79, "asymmetry": 0.96, "Vzz_axis": "at 70° to its shortest bond (to La)", "isotope": "115In", "quadrupole_coupling_size_MHz": 52.0, "highest_NQR_line_MHz": 7.99}, "In4": {"Vzz_1e21_V_per_m2": 2.33, "asymmetry": 0.44, "Vzz_axis": "at 77° to its shortest bond (to La)", "isotope": "115In", "quadrupole_coupling_size_MHz": 43.6, "highest_NQR_line_MHz": 7.15}}}, "structure": {"cell": {"a": 7.307, "b": 5.712, "c": 10.061, "beta": 90.64}, "sites": [["Ba", "1a", 0, 0, 0], ["Ba", "1a", 0.498, 0, 0.07], ["La", "1a", 0.232, 0, 0.3725], ["La", "1a", 0.721, 0, 0.6993], ["La", "1b", 0.2738, 0.5, 0.8543], ["La", "1b", 0.5167, 0.5, 0.5062], ["La", "1b", 0.7866, 0.5, 0.201], ["La", "1b", 0.9809, 0.5, 0.5493], ["In", "1a", 0.2462, 0, 0.6918], ["In", "1a", 0.755, 0, 0.3756], ["In", "1b", 0.2528, 0.5, 0.2019], ["In", "1b", 0.7475, 0.5, 0.8608]], "relaxed_in": "r²SCAN", "starting_structure": "a calculated one from the Alexandria database"}, "ground_state": {"method": "r²SCAN", "program": "dft", "energy_above_hull_meV_per_atom": 33, "magnetic_order": "ferromagnetic", "kind_of_order_is_decided_in_this_method": false}, "notes_on_the_results": {"notes": ["By Löwdin's projections, In2's p orbital along the axis of Vzz holds 0.81 electrons, and the two across it 0.81 each on average; In3's p orbital along the axis of Vzz holds 0.81 electrons, and the two across it 0.82 each on average; In4's p orbital along the axis of Vzz holds 0.81 electrons, and the two across it 0.81 each on average. These counts move charge from anions to cations, so they compare only between sites with like neighbours, and to about 0.03 electron. In our tests an imbalance of under 0.2 electron followed the gradient poorly.", "At Ba1, Ba2, La1, La2, La3, La4, La5 and La6, a coarser mesh of k-points may change the gradient by up to a quarter, or by 0.04 × 10²¹ V/m² where it is small.", "Where the asymmetry is near 1, Vzz's sign and axis say little.", "The remaining notes are on the crystal's structure and ground state.", "The magnetic order is undecided, since an order that lay near or below parallel spins in rougher runs has no final run on this structure. DFT often gives a metal weak moments that the real one lacks, so this one's may not be real."]}, "run_times": {"this_property": ["r²SCAN single point with electric field gradients, 2 runs (24 atoms, spin-polarised): 3.9 min (120 k-points) and 15 min (240 k-points) on 16 vCPUs (AMD EPYC).", "r²SCAN single point (24 atoms, 112 k-points, spin-polarised): 6.2 min on 16 vCPUs (AMD EPYC).", "Together these used 6.6 vCPU-hours."]}}